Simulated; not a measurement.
{"formula": "Na2HgS2", "space_group": "Pbca", "property": "refractive index and optical absorption", "method": {"name": "r²SCAN by independent particles, moved to HSE06's gap, without excitons, local fields, phonons or spin–orbit coupling", "program": "dft", "known_error": "In our tests on 54 crystals with direct gaps over 1.2 eV, it missed the refractive index measured below the gap by 3% on average, while Abbe numbers were about a quarter too high, and absorption near the edge was often only half the measured."}, "notes": ["If p, d or f levels of Hg form a band edge, spin–orbit coupling mixes them, which can brighten a weak or forbidden transition, though not one that parity forbids, and can shrink the spread between polarisations.", "The onsets share the error of HSE06's gap. In our tests on 150 semiconductors to which it gave 1 to 4 eV, HSE06 missed the measured gap by 0.3 eV on average, and was up to about 1 eV too narrow in ionic ones.", "The remaining notes are on the crystal's structure and ground state.", "The gap in r²SCAN is typically 20 to 30% too narrow, by our tests."], "values": {"refractive_index_at_long_wavelengths": 2.08, "electronic_permittivity": 4.35, "refractive_index_at_589_nm": 2.18, "refractive_index_at_589_nm_by_polarisation": {"along a": 1.98, "along b": 2.14, "along c": 2.41}, "birefringence_at_long_wavelengths": 0.379, "birefringence_at_589_nm": 0.438, "abbe_number": 15, "onset_of_direct_absorption_at_1_per_μm_eV": 3.64, "onset_above_band_gap_eV": 0.35, "onset_of_direct_absorption_at_10_per_μm_eV": 4.04, "direct_absorption_at_589_nm_per_μm": 0, "efficiency_of_an_ideal_solar_cell_0.5_μm_thick_by_direct_absorption_percent": 1.0}, "structure": {"cell": {"a": 7.287, "b": 18.172, "c": 7.476}, "sites": [["Na", "8c", 0.0009, 0.0554, 0.2299], ["Na", "8c", 0.1706, 0.6959, 0.0455], ["Hg", "8c", 0.2283, 0.111, 0.6528], ["S", "8c", 0.2017, 0.1781, 0.3889], ["S", "8c", 0.2439, 0.549, 0.9244]], "relaxed_in": "r²SCAN", "starting_structure": "a calculated one from the Materials Project"}, "ground_state": {"method": "r²SCAN", "program": "dft", "energy_above_hull_meV_per_atom": 0, "magnetic_order": "none"}, "notes_on_the_results": {"notes": ["Every transition is moved up by 0.62 eV, which makes the least direct gap 3.34 eV, as in HSE06. The band gap in HSE06 is 3.29 eV, and without phonons nothing is absorbed between the two.", "The transition across r²SCAN's least direct gap, at Γ, is weak: its Kane energy 2|p|²/m is 0.18 eV, as a mean over polarisations (0.55 along a, 0.00 along b and 0.00 along c). That is summed over the 2 transitions within about 0.03 eV of the lowest. The first transition at that point whose mean Kane energy is 1 eV or more lies 0.48 eV higher.", "Direct absorption that is under 1 per μm, but can still matter in a thick piece, begins at the least direct gap of 3.34 eV.", "Some polarisation reaches 1 per μm at 3.42 eV, and at 3.83 eV all of them do, a spread of 0.41 eV. By axis, it is first reached at 3.42 eV along a, 3.79 eV along b and 3.83 eV along c.", "Up to 10 eV, the mean ε₂, smoothed by 0.1 eV, has a peak of 8.5 at 5.7 eV."]}, "run_times": {"this_property": ["HSE06 single point with band energies (40 atoms, 8 k-points, bands at 5 k-points): 52 s on 32 vCPUs (Intel Xeon).", "r²SCAN single point with independent-particle optics (40 atoms, 18 k-points, 380 bands, k·p interpolation between the k-points): 5.5 min on 4 vCPUs (Intel Xeon).", "r²SCAN single point with independent-particle optics (40 atoms, 18 k-points, 1 k-point for the optics, 79 empty bands): 27 s on 16 vCPUs (AMD EPYC).", "Together these used 57 vCPU-minutes."]}}